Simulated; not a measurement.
{"formula": "Fe3O4", "space_group": "Fd-3m", "property": "relaxed structure and ground state", "method": {"name": "LDA", "program": "dft", "in_general": "The crystal is relaxed with density functional theory in a plane-wave PAW code, using LDA, the local density approximation, with spin. DFT starts from a learned potential's guess (PET-MAD or PET-OMat) where that lies near the starting structure, and from the starting structure too where the guess goes far. A few collinear magnetic orders are tried wherever a moment survives, and the relaxation keeps the starting symmetry unless such an order lowers it. All this is at 0 K, for perfectly ordered crystals, without zero-point energy, spin–orbit coupling, a Hubbard U or long-range dispersion forces.", "caveats": ["The ground state's runs didn't search the filling of the open d or f shell, so a state of lower energy, perhaps with a gap, may have been missed.", "Its PAW files were made for PBE, and in tests two programs' LDA formation energies typically differed by 0.01 eV per atom, and by 0.02 in oxides."]}, "caution": "Some of these results are doubtful; see the notes after them.", "values": {"volume_Å3_per_atom": 9.54, "density_g_per_cm3": 5.76, "formation_energy_eV_per_atom": -1.394, "band_gap_eV": 0.0, "magnetic_order": "ferrimagnetic", "net_spin_moment_μB_per_formula_unit": 3.73, "largest_atomic_spin_moment_μB": 3.03}, "structure": {"origin_choice": 2, "cell": {"a": 8.114}, "sites": [["Fe", "8a", 0.125, 0.125, 0.125], ["Fe", "16d", 0.5, 0.5, 0.5], ["O", "32e", 0.2546, 0.2546, 0.2546]], "relaxed_in": "LDA", "starting_structure": "a measured one from the Crystallography Open Database", "before_relaxation": {"space_group": "Fd-3m", "origin_choice": 2, "cell": {"a": 8.395}, "sites": [["Fe", "8a", 0.125, 0.125, 0.125], ["Fe", "16d", 0.5, 0.5, 0.5], ["O", "32e", 0.2546, 0.2546, 0.2546]]}}, "measured": ["Measured at 293 K: a = 8.395 Å (Gatta et al., Physics and Chemistry of Minerals, 2007; COD 9010939). The relaxed volume is 9.7% smaller. In the measured cell, the relaxed fractional coordinates put every atom within 0.01 Å of its measured place."], "notes_on_the_results": {"notes": ["Relaxed Fe₃O₄: space group Fd-3m, 14 atoms in the primitive cell, 9.54 Å³ per atom, 5.76 g/cm³", "Neighbours: Fe1 has 4 O at 1.82 Å [FeO₄ tetrahedron]. Fe2 has 6 O at 1.99 Å [FeO₆ octahedron]. O has 4 Fe (1 at 1.82 and 3 at 1.99 Å). The shortest Fe–Fe distance is 2.87 Å.", "Formation energy: −1.394 eV per atom, from hcp Fe (space group P6_3/mmc; LDA puts this form 160 meV per atom lower than bcc Fe) and O₂ molecules.", "Magnetism: ferrimagnetic, with a net moment of 3.73 μB per formula unit (μ₀M = 0.651 T). Spins are parallel out to 2.87 Å, and opposed in all of the Fe1–Fe2 pairs at 3.36 Å and in none of the Fe1–Fe1 pairs at 3.51 Å. The moments within atomic spheres, whose radii are about 0.4 of each atom's shortest bond and so grow with it, are Fe1 −2.71, Fe2 3.03, O 0.07 μB.", "This is the lowest state found from 33 collinear starts. On one structure close to the final one, rougher runs with fewer k-points give the states these energies in meV per Fe, by the share of pairs that are opposed: this order (none of Fe2–Fe2 at 2.87 Å and all of Fe1–Fe2 at 3.36 Å), −233; none of Fe2–Fe2 at 2.87 Å and half of Fe1–Fe2 at 3.36 Å (2.0 to 2.6 μB on Fe), −49; half of Fe2–Fe2 at 2.87 Å and 7/12 of Fe1–Fe2 at 3.36 Å, −35; parallel (1.2 to 2.6 μB on Fe), 0. With each relaxed and with the full k-points, this state lies 30 meV per Fe below parallel spins. The list leaves out further states, from +8.6 up.", "The Fe ions lie on a symmetry axis with their d level partly filled. Uniform strains that split it led to no clearly lower state, but no run started from a Jahn–Teller distortion that alternates from ion to ion. So LDA could have missed a gap that needs such a distortion, or an order of the orbitals or charges.", "Band gap (LDA): none, so it is a metal. The density of states at the Fermi level, averaged over about 0.1 eV, is 0.54 per eV per atom. Its spin polarisation is 39%, in favour of the minority spin. It isn't a half-metal: the majority spin has a gap of 0.20 eV, but the Fermi level lies 0.26 eV below it."]}, "run_times": {"this_calculation": ["LDA single point, 37 runs: from 1 s (14 atoms, 5×5×5 k-mesh, light settings) to 4.9 min (14 atoms, 5×5×5 k-mesh, spin-polarised, light settings) on 4 vCPUs, summing to 23 min.", "LDA single point, 4 runs (spin-polarised, light settings): from 8 s (14 atoms, 5×5×5 k-mesh) to 3.0 min (28 atoms, 64 k-points) on 16 vCPUs, summing to 3.7 min.", "LDA relaxation, 5 runs (spin-polarised): from 14 s (14 atoms, 7×7×7 k-mesh, 6 steps) to 5.0 min (28 atoms, 196 k-points, 8 steps) on 16 vCPUs, summing to 6.3 min.", "LDA single point with band energies (14 atoms, 9×9×9 k-mesh, bands at 72 k-points, spin-polarised): 8 s on 16 vCPUs (AMD EPYC).", "LDA single point with band energies (14 atoms, 9×9×9 k-mesh, bands at 2 k-points, spin-polarised): 31 s on 4 vCPUs (Intel Xeon).", "Together these used 4.2 vCPU-hours."]}}